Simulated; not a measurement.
{"formula": "MgCdTeSe", "space_group": "R3m", "property": "point defect", "of": {"defect": "Cd on Mg's site"}, "method": {"name": "HSE06 supercell at one k-point, with the atoms held where r²SCAN+rVV10 left them after a search in PBEsol, and corrected for its size", "program": "VASP 6.6.1, with our DFT code for the band gap and the permittivities, and pydefect 0.10.1 for the correction"}, "notes": ["Charges from +2 to −2 were calculated, in a supercell of 48 atoms whose images lie 11.7 Å apart. There, at one mean-value k-point, away from Γ, VASP relaxed 15 defect structures with PBEsol, and then, with r²SCAN+rVV10, the best at each charge that the defect held. A relaxation stops, often at its first step in the second functional, once it is predicted to gain under 4 meV more in the first or 8 meV in the second, and that gain is counted. One that runs out of steps may have up to 50 meV left. The size correction (after Kumagai and Oba) uses a static permittivity of 8.5.", "An electron that might trap itself beside it wasn't sought. Only the nearest neighbours are listed, so longer bonds may be left out.", "The remaining notes are on the crystal's structure and ground state.", "The gap in r²SCAN+rVV10 is typically 20 to 30% too narrow, by our tests.", "With spin–orbit coupling a gap in r²SCAN+rVV10 is usually too narrow, so it needn't be nearer the real one than the gap without."], "structure": {"cell": {"a": 4.409, "c": 21.656}, "sites": [["Mg", "3a", 0, 0, 0], ["Cd", "3a", 0, 0, 0.4864], ["Te", "3a", 0, 0, 0.8709], ["Se", "3a", 0, 0, 0.364]], "relaxed_in": "r²SCAN+rVV10", "starting_structure": "a calculated one from the Alexandria database"}, "values": {"host_band_gap_eV": 1.83, "stable_charges": [0], "transition_levels": []}, "ground_state": {"method": "r²SCAN+rVV10", "program": "our DFT code", "energy_above_hull_meV_per_atom": 72, "magnetic_order": "none"}, "notes_on_the_results": {"notes": ["VASP then ran HSE06 on one of the defect's structures and on the perfect cell, with the atoms held. Those are the states that were stable in r²SCAN or might become so, and the hybrid hasn't tested any other charge. The valence-band top is the perfect cell's highest level, moved by r²SCAN's step from its k-point to the true top, and the gap of 1.8 eV is HSE06's by our DFT code. These values leave out spin–orbit coupling, which narrows the ground state's gap by 0.26 eV.", "The defect is neutral at every Fermi level, with no level found in the gap. No positive state was found to be stable in the gap. No negative state was found to be stable in the gap.", "Counting from the valence-band top, the study from r²SCAN+rVV10's energies, in the same gap, has no level in the gap.", "At a charge of 0, it has 3 Se at 2.71 Å and 1 Te at 2.84 Å, where Mg had 3 Se at 2.63 Å and 1 Te at 2.80 Å."], "on_the_method": {"known_error": "This sort of defect wasn't checked systematically, but donors' levels deeper than 0.1 eV were 0.3 eV from measured ones on average, and anion vacancies' 0.5 eV."}}, "run_times": {"this_property": ["Our DFT code, r²SCAN single point, 2 runs (4 atoms): 7 s (108 k-points) and 10 s (338 k-points) on 4 vCPUs (AMD EPYC).", "Our DFT code, r²SCAN single point with band energies, 2 runs (4 atoms, 108 k-points): 6 s (bands at 3 k-points) and 11 s (bands at 68 k-points) on 4 vCPUs (AMD EPYC).", "Our DFT code, HSE06 single point (4 atoms, 108 k-points): 18 s on 16 vCPUs (AMD EPYC).", "Our DFT code, r²SCAN single point with band energies (4 atoms, 196 k-points, bands at 4 k-points): 11 s on 4 vCPUs (Intel Xeon Platinum 8124M).", "Our DFT code, r²SCAN DFPT Γ-point phonons, permittivity and Born charges with their ground state (4 atoms, 108 k-points, 256-point k-mesh for the density and further k-points of its own for the field's response): 78 s on 4 vCPUs (Intel Xeon 6975P-C).", "pydefect, finite-size charge corrections, 12 runs: 2 s each on 4 vCPUs, summing to 24 s.", "Its runs, timed or not, include those on the perfect crystal, and the semilocal search for the defect's structures."]}}